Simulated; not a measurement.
{"formula": "Ta6MoPt", "space_group": "I4/mmm", "property": "surface energy and work function", "of": {"face": "(1 1 4)", "termination": "Ta6MoPt, with Ta6MoPt at 2.31 Å beneath it as cut"}, "method": {"name": "r²SCAN on a slab", "program": "dft", "known_error": "In our r²SCAN tests, work functions were 0.2 eV too low on average and up to 0.7 (37 faces of 16 crystals), and five elements' mean surface energies within 21% of measurement; compounds' are untested."}, "notes": ["The surface stress is rough: in our test on one face of a metal, it went from 0.8 to 1.9 N/m with the mesh and the thickness.", "The cut breaks 30.1 Ta–Ta (2.82 to 3.36 Å), 10.0 Ta–Mo (2.80 to 3.29 Å), 10.0 Ta–Pt (2.80 to 3.34 Å) and 3.3 Mo–Pt (3.23 Å) bonds per nm², for the two new faces together.", "The slab is bare and stoichiometric. A learned potential (PET-OMat) chose its cut and starting positions, from which r²SCAN relaxed it. A reconstruction may have been missed, and no other thickness was tried.", "The values leave out spin–orbit coupling."], "values": {"surface_energy_J_per_m2": 2.68, "work_function_eV": 4.67, "tensile_surface_stress_averaged_over_directions_N_per_m": 3.3, "outer_atoms_move_out_from_slab_middle_A": {"Ta": {"least": -0.08, "greatest": 0.02}, "Mo": -0.15, "Pt": -0.18}}, "structure": {"cell": {"a": 4.565, "c": 13.246}, "sites": [["Ta", "4e", 0, 0, 0.2481], ["Ta", "8g", 0, 0.5, 0.1231], ["Mo", "2a", 0, 0, 0], ["Pt", "2b", 0, 0, 0.5]], "relaxed_in": "r²SCAN", "starting_structure": "a calculated one from the Alexandria database", "slab": {"atoms": 40, "thickness_A": 11.6, "surface_cell": {"a": 6.46, "b": 9.8, "gamma": 70.8}}}, "ground_state": {"method": "r²SCAN", "program": "dft", "energy_above_hull_meV_per_atom": 46, "magnetic_order": "none"}, "run_times": {"this_property": ["The learned potential PET-OMat, first guess at the structure, which DFT may not use (8 atoms): 12 s on 4 vCPUs (AMD EPYC).", "The learned potential PET-OMat, screening and relaxations of candidate slabs, 3 runs (at most 112 atoms): from 31 s (1 face) to 1.9 min (14 faces) on 16 vCPUs, summing to 3.0 min.", "r²SCAN relaxation in a fixed cell, 5 runs (cell with vacuum): from 26 s (16 atoms, 64 k-points, 4 steps) to 2.4 min (48 atoms, 24 k-points, 6 steps) on 16 vCPUs, summing to 5.5 min.", "r²SCAN single point, 8 runs: from 19 s (16 atoms, 810 k-points) to 2.5 min (40 atoms, 81 k-points, cell with vacuum) on 16 vCPUs, summing to 10 min.", "r²SCAN single point, 2 runs: 2.1 min (16 atoms, 144 k-points, cell with vacuum) and 2.2 min (8 atoms, 1,440 k-points) on 4 vCPUs (Intel Xeon).", "Together these used 5.3 vCPU-hours.", "These runs were for 5 cuts of its faces together."]}}